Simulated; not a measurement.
{"formula": "Cu5Au2Zn5", "space_group": "C2/m", "property": "optical response and colour of a metal", "method": {"name": "r²SCAN", "program": "dft", "known_error": "In our tests on 21 metals, its reflectance near 633 nm missed the measured one by 4 percentage points in the median, but by 19 to 28 in copper, TiN and AuAl₂, and in an earlier test by 38 in VN."}, "notes": ["The spectrum is that of independent particles, without local fields or spin–orbit coupling. The free electrons' damping isn't calculated, but taken as 0.1 eV. The transitions between bands are smeared by 0.1 eV, and their lifetimes, which would smooth peaks and dips, are left out.", "A reflectance is a flat surface's at normal incidence, and the colour is that of its mirror reflection in daylight. They and ε are means over polarisations. The film is free-standing and has that mean ε, and the sunlight is AM1.5G. The sphere is far smaller than the wavelength, and a value for a range is a mean over photon energy.", "r²SCAN puts the filled d bands of Cu too high, so any transitions from them begin too low, in a true metal by some tenths of an eV.", "The lowest plasmon is taken as the first energy at which ε₁ rises through zero with an ε₂ under 2, or under 5 if that zero is sharp. The strongest peak of energy loss can lie far higher. Over 8 eV ε₁ often grazes zero, so the plasmon can be many eV wide, and another zero could have counted. Its energy hasn't been tested against measurement."], "caution": "The crystal's structure or ground state is in some doubt; see the notes after the results.", "structure": {"cell": {"a": 11.691, "b": 3.582, "c": 8.62, "beta": 117.05}, "sites": [["Cu", "2a", 0, 0, 0], ["Cu", "4i", 0.1703, 0, 0.5021], ["Cu", "4i", 0.244, 0, 0.2566], ["Au", "4i", 0.0851, 0, 0.7551], ["Zn", "2d", 0, 0.5, 0.5], ["Zn", "4i", 0.3347, 0, 0.9869], ["Zn", "4i", 0.4066, 0, 0.74]], "relaxed_in": "r²SCAN", "starting_structure": "a calculated one from the Alexandria database"}, "values": {"unscreened_plasma_energy_of_free_electrons_eV": 8.14, "least_unscreened_plasma_energy_over_polarisations_eV": 7.86, "polarisation_of_plasmon_and_onset": "none, as they are those of the mean ε", "lowest_plasmon_eV": 10.76, "interband_onset_eV": null, "reflectance_percent": {"450 nm": 54, "550 nm": 64, "633 nm": 85, "650 nm": 87}, "permittivity_at_633_nm": {"ε1": -14, "ε2": 5.0}, "interband_ε2": {"0.5 eV": 73, "0.75 eV": 29, "1 eV": 15, "1.25 eV": 12, "1.5 eV": 6.8, "2 eV": 4.3, "3 eV": 10, "5 eV": 5.0}, "plasmonic_quality_−ε1/ε2_at_633_nm": 2.9, "colour_CIELAB": {"L*": 85, "a*": 10, "b*": 11, "C*": 15}, "sunlight_absorbed_by_an_opaque_piece_percent": 19, "daylight_through_a_10_nm_film_percent": 43, "width_of_hyperbolic_range_eV": 0.0, "absorption_of_a_small_sphere_in_water_um2_per_um3": {"400 to 700 nm": 23, "700 to 1350 nm": 1.1}, "mean_interband_ε2_from_800_to_2500_nm": 22}, "ground_state": {"method": "r²SCAN", "program": "dft", "energy_above_hull_meV_per_atom": 12, "magnetic_order": "none"}, "notes_on_the_results": {"notes": ["The free electrons' plasma energy is 8.14 eV (8.3 along b, 8.2 at 26° from a and 7.9 at 53° from c). With the transitions between bands, the lowest plasmon lies at 10.76 eV, where the mean ε₁ rises through zero and ε₂, with the free electrons' part, is 1.9.", "Up to 8 eV, the mean ε₂ of the transitions between bands has a local peak of 10 at 2.9 eV. It is already over 1 at 0.3 eV, the lowest energy that is looked at, so no onset is given. A clear window, in which it stays under 1 just above the plasmon, is looked for only where the plasmon lies under 5 eV.", "At 633 nm, depending on the polarisation, the reflectance runs from 82 to 87%, a contrast of 5 points.", "The absorption of a small sphere of it in water has no strong, clear peak between 0.5 and 5 eV, but rises to 102 μm² per μm³ by 5 eV. The sphere's plasmon needs ε₁ near −3.5 and a small ε₂.", "The remaining notes are on the crystal's structure and ground state.", "The crystal's relaxation moved far from the starting structure."]}, "run_times": {"this_property": ["r²SCAN single point with independent-particle optics (12 atoms, 400 k-points, 151 bands, k·p interpolation between the k-points): 91 s on 16 vCPUs (AMD EPYC)."]}}